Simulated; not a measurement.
{"formula": "Cu3CrTe2S2", "space_group": "Cmm2", "property": "Bader charges", "method": {"name": "r²SCAN, with Bader's analysis of the density", "program": "our DFT code", "known_error": "In our tests on over 100 crystals, our DFT code's and VASP's mean charges of an element differed by 0.01 e in the median, and by about 0.3 e at most, in perchlorates, where our DFT code's match a calculation with all the electrons."}, "notes": ["A Bader charge is not an oxidation state: in a salt it's usually smaller, and in an alloy it also counts how the atoms share the space.", "Our own script averages the atoms' charges, and gives any maximum of the density on a bond between two like atoms of a non-metal or metalloid to those atoms.", "Electrons between the atoms, as in an electride, count as an atom's unless the density has a maximum there.", "The values leave out spin–orbit coupling.", "The remaining notes are on the crystal's structure and ground state.", "Without a U, r²SCAN can turn an insulating sulfide or selenide with moments into a metal, as r²SCAN did GaV₄S₈ in our tests, though most such metals had no gap in HSE06 either.", "r²SCAN can give a metal moments that are too large, or that the real one lacks, and can choose the wrong order."], "caution": "The crystal's structure or ground state is in some doubt; see the notes after the results.", "structure": {"cell": {"a": 7.803, "b": 8.114, "c": 5.682}, "sites": [["Cu", "2a", 0, 0, 0], ["Cu", "4c", 0.25, 0.25, 0.4558], ["Cr", "2a", 0, 0, 0.4787], ["Te", "4d", 0.2663, 0, 0.738], ["S", "4e", 0, 0.2206, 0.2518]], "relaxed_in": "r²SCAN", "starting_structure": "a calculated one, made by putting other elements into a structure from the Materials Project or the Crystallography Open Database and relaxing it with the learned potential PET-OMat"}, "values": {"mean_charges_e": {"Cu": 0.38, "Cr": 1.07, "Te": -0.32, "S": -0.79}, "mean_basin_volumes_Å3": {"Cu": 14.7, "Cr": 10.9, "Te": 36.0, "S": 26.4}}, "ground_state": {"method": "r²SCAN", "program": "our DFT code", "energy_above_hull_meV_per_atom": 116, "magnetic_order": "antiferromagnetic"}, "notes_on_the_results": {"notes": ["The remaining notes are on the crystal's structure and ground state.", "In its magnetic order, a distortion strains the crystal by up to 0.8%, which is averaged out in the structure that is given."]}, "run_times": {"this_property": ["Our DFT code, r²SCAN single point with Bader charges (16 atoms, 300 k-points, spin-polarised): 2.2 min on 16 vCPUs (AMD EPYC)."]}}